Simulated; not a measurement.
{"formula": "BiGa2AlSe6", "space_group": "C2/c", "property": "phonon spectrum", "method": {"name": "harmonic phonons by finite displacements in r²SCAN+rVV10", "program": "The DFT code for the forces and phonopy 4.13 for the interpolation, with our own scripts for the force constants and sums", "known_error": "In our tests of r²SCAN on insulators without moments, the highest optical frequency at Γ, without any longitudinal shift, was typically 1.3% from the measured one (91 crystals) and the entropy at 298 K 1.2% (62), with nine in ten within about 6 and 4%, but one soft polar mode was 30% too low."}, "notes": ["The force constants are from frozen waves at 6 distinct wavevectors, on a superlattice that is at least 13 Å across.", "The LO–TO splitting is from Born charges and ε∞ found by perturbation theory with r²SCAN.", "The optical frequencies at Γ are without the shift of the longitudinal modes.", "The sums over the modes are given whether or not the crystal survives to each temperature, and leave out anharmonicity and thermal expansion.", "An instability between the calculated wavevectors could be missed, as could a weak one to a uniform strain.", "The Debye temperature is that of a Debye spectrum with the same mean frequency, and can lie far from the usual one, which rests on the sound waves.", "The dispersion's lines are in the reciprocal axes of the conventional cell, and run from Γ up to the wave that doubles the primitive cell. A point with * is interpolated, which is least sure for the lowest branches, and can make a real mode imaginary. At ζ = 0 the longitudinal modes have their shift for that direction.", "Wavevectors q are in the reciprocal axes of the conventional cell.", "The vibrations are calculated without spin–orbit coupling, which can shift them with such heavy atoms.", "The remaining notes are on the crystal's structure and ground state.", "Without spin–orbit coupling, the gap in r²SCAN+rVV10 of a compound of Pb, Bi or Po can be far wider than the real one, as it is in PbTe and Bi₂Te₃.", "With spin–orbit coupling a gap in r²SCAN+rVV10 is usually too narrow, so it needn't be nearer the real one than the gap without."], "caution": "The crystal's structure or ground state is in some doubt; see the notes after the results.", "structure": {"cell": {"a": 13.702, "b": 13.031, "c": 6.936, "beta": 113.03}, "sites": [["Bi", "4e", 0, 0.0886, 0.25], ["Ga", "8f", 0.0728, 0.4115, 0.1234], ["Al", "4e", 0, 0.8216, 0.25], ["Se", "8f", 0.1229, 0.4275, 0.5077], ["Se", "8f", 0.1279, 0.2489, 0.0686], ["Se", "8f", 0.128, 0.0672, 0.6964]], "relaxed_in": "r²SCAN+rVV10", "starting_structure": "a calculated one from the Alexandria database"}, "values": {"has_imaginary_modes": false, "highest_frequency_cm-1": 402, "optical_frequencies_at_gamma_cm-1": [28, 32, 44, 45, 54, 55, 57, 60, 64, 72, 75, 76, 77, 78, 83, 86, 98, 103, 103, 111, 115, 116, 124, 126, 126, 129, 136, 142, 144, 146, 156, 156, 163, 165, 166, 171, 172, 182, 185, 197, 202, 203, 203, 215, 228, 247, 254, 281, 286, 298, 304, 325, 328, 329, 331, 395, 397], "highest_longitudinal_frequency_at_gamma_cm-1": 402, "frequencies_at_zone_boundary_cm-1": {"q = (1, 0, 0)": [13, 21, 24, 26, 39, 41, 51, 52, 55, 57, 57, 60, 68, 74, 76, 76, 85, 85, 86, 96, 100, 103, 113, 114, 118, 125, 125, 127, 128, 135, 142, 146, 147, 155, 156, 163, 165, 167, 172, 172, 182, 182, 199, 203, 203, 204, 215, 229, 247, 254, 282, 287, 296, 305, 326, 328, 331, 337, 394, 398], "q = (1/2, 1/2, 0)": [17, 23, 25, 28, 34, 34, 39, 50, 57, 60, 65, 68, 69, 71, 75, 76, 81, 81, 92, 98, 100, 107, 112, 115, 115, 123, 125, 126, 132, 135, 143, 145, 146, 155, 157, 163, 164, 168, 172, 175, 182, 185, 198, 203, 203, 204, 215, 228, 248, 254, 282, 296, 298, 304, 327, 329, 332, 332, 395, 398], "q = (1/2, 1/2, 1/2)": [21, 28, 38, 39, 42, 48, 48, 49, 58, 59, 64, 64, 68, 69, 75, 79, 82, 86, 90, 95, 102, 104, 113, 113, 117, 118, 118, 121, 138, 140, 149, 149, 150, 151, 159, 160, 167, 167, 171, 173, 181, 182, 194, 195, 209, 209, 229, 230, 254, 255, 285, 286, 302, 302, 325, 325, 332, 336, 397, 398], "q = (0, 0, 1/2)": [25, 25, 41, 41, 44, 44, 49, 49, 57, 57, 64, 64, 68, 68, 75, 75, 84, 84, 92, 92, 104, 104, 111, 111, 120, 120, 121, 121, 139, 139, 149, 149, 150, 150, 159, 159, 169, 169, 169, 169, 182, 182, 194, 194, 209, 209, 230, 230, 254, 254, 284, 284, 303, 303, 324, 324, 334, 334, 399, 399], "q = (1, 0, 1/2)": [26, 26, 41, 41, 44, 44, 48, 48, 60, 60, 65, 65, 67, 67, 76, 76, 83, 83, 92, 92, 104, 104, 113, 113, 117, 117, 120, 120, 139, 139, 148, 148, 151, 151, 161, 161, 169, 169, 170, 170, 181, 181, 194, 194, 209, 209, 229, 229, 254, 254, 285, 285, 302, 302, 326, 326, 333, 333, 397, 397]}, "dispersion_cm-1": {"(ζ, 0, 0)": {"ζ = 0": [0, 0, 0, 28, 32, 45, 45, 55, 55, 57, 60, 64, 72, 75, 77, 78, 78, 83, 86, 98, 103, 103, 111, 115, 116, 124, 126, 126, 129, 136, 142, 145, 146, 156, 157, 163, 165, 166, 171, 172, 182, 185, 197, 202, 203, 203, 215, 228, 253, 254, 281, 286, 297, 304, 325, 328, 329, 331, 396, 398], "ζ = 1/2*": [9, 13, 24, 26, 28, 43, 46, 54, 56, 56, 59, 61, 70, 75, 76, 78, 81, 84, 87, 97, 101, 104, 112, 115, 117, 124, 124, 128, 128, 136, 142, 146, 146, 156, 156, 163, 165, 166, 171, 173, 183, 184, 198, 202, 203, 204, 215, 228, 251, 254, 281, 287, 296, 305, 325, 328, 330, 335, 395, 398], "ζ = 1": [13, 21, 24, 26, 39, 41, 51, 52, 55, 57, 57, 60, 68, 74, 76, 76, 85, 85, 86, 96, 100, 103, 113, 114, 118, 125, 125, 127, 128, 135, 142, 146, 147, 155, 156, 163, 165, 167, 172, 172, 182, 182, 199, 203, 203, 204, 215, 229, 247, 254, 282, 287, 296, 305, 326, 328, 331, 337, 394, 398]}, "(0, ζ, 0)": {"ζ = 0": [0, 0, 0, 28, 31, 44, 45, 54, 56, 57, 60, 64, 72, 76, 76, 78, 83, 85, 86, 98, 103, 103, 111, 115, 116, 124, 126, 127, 129, 138, 142, 144, 145, 156, 156, 163, 166, 166, 172, 179, 183, 185, 197, 202, 203, 204, 215, 228, 247, 255, 281, 297, 304, 304, 328, 329, 331, 338, 395, 396], "ζ = 1/2*": [15, 20, 24, 31, 34, 36, 41, 49, 57, 60, 65, 68, 68, 72, 73, 78, 78, 82, 92, 98, 100, 107, 113, 114, 115, 123, 125, 126, 132, 135, 143, 145, 146, 155, 157, 164, 164, 168, 172, 176, 182, 185, 198, 203, 203, 204, 215, 228, 247, 254, 282, 297, 297, 304, 328, 328, 330, 338, 394, 398], "ζ = 1": [13, 21, 24, 26, 39, 41, 51, 52, 55, 57, 57, 60, 68, 74, 76, 76, 85, 85, 86, 96, 100, 103, 113, 114, 118, 125, 125, 127, 128, 135, 142, 146, 147, 155, 156, 163, 165, 167, 172, 172, 182, 182, 199, 203, 203, 204, 215, 229, 247, 254, 282, 287, 296, 305, 326, 328, 331, 337, 394, 398]}, "(0, 0, ζ)": {"ζ = 0": [0, 0, 0, 28, 32, 45, 45, 55, 56, 57, 60, 64, 72, 75, 77, 78, 78, 86, 89, 98, 103, 103, 115, 116, 118, 126, 126, 129, 135, 136, 142, 145, 147, 156, 162, 163, 165, 166, 171, 172, 182, 185, 197, 202, 203, 215, 220, 228, 247, 254, 281, 286, 297, 304, 325, 328, 331, 334, 396, 402], "ζ = 1/4*": [13, 20, 32, 32, 42, 44, 44, 51, 53, 58, 59, 68, 69, 76, 76, 79, 80, 87, 90, 93, 102, 107, 110, 116, 117, 118, 127, 128, 136, 136, 144, 147, 151, 153, 161, 163, 164, 167, 171, 173, 181, 184, 195, 197, 208, 212, 224, 230, 250, 255, 282, 286, 299, 304, 324, 328, 331, 335, 397, 400], "ζ = 1/2": [25, 25, 41, 41, 44, 44, 49, 49, 57, 57, 64, 64, 68, 68, 75, 75, 84, 84, 92, 92, 104, 104, 111, 111, 120, 120, 121, 121, 139, 139, 149, 149, 150, 150, 159, 159, 169, 169, 169, 169, 182, 182, 194, 194, 209, 209, 230, 230, 254, 254, 284, 284, 303, 303, 324, 324, 334, 334, 399, 399]}}, "density_of_states": {"bin_width_cm-1": 25, "percent_of_modes": [3, 9, 12, 10, 11, 9, 12, 6, 5, 3, 3, 4, 3, 6, 0, 3, 0]}, "mean_frequency_cm-1": 156, "mean_frequency_by_element_cm-1": {"Bi": 77, "Ga": 171, "Al": 307, "Se": 139}, "debye_temperature_of_the_mean_frequency_K": 300, "widest_gap_cm-1": 56, "branch_groups": [{"branches": 42, "range_cm-1": [0, 185], "kinetic_energy_percent": {"Se": 67, "Ga": 16, "Bi": 14}}, {"branches": 6, "range_cm-1": [193, 231], "kinetic_energy_percent": {"Se": 73, "Ga": 26}}, {"branches": 2, "range_cm-1": [247, 255], "kinetic_energy_percent": {"Ga": 59, "Se": 41}}, {"branches": 4, "range_cm-1": [281, 305], "kinetic_energy_percent": {"Ga": 60, "Se": 39}}, {"branches": 4, "range_cm-1": [324, 338], "kinetic_energy_percent": {"Al": 81, "Se": 17}}, {"branches": 2, "range_cm-1": [394, 402], "kinetic_energy_percent": {"Al": 84, "Se": 15}}], "zero_point_energy_meV_per_atom": 29.0, "vibrational_free_energy_meV_per_atom": {"50 K": 28, "100 K": 22, "200 K": -2, "298 K": -37, "600 K": -186, "1000 K": -444}, "vibrational_entropy_J_per_K_mol_atoms": {"50 K": 6.7, "100 K": 15.8, "200 K": 29.4, "298 K": 38.5, "600 K": 55.3, "1000 K": 67.9}, "isochoric_heat_capacity_J_per_K_mol_atoms": {"50 K": 9.5, "100 K": 16.7, "200 K": 21.9, "298 K": 23.4, "600 K": 24.5, "1000 K": 24.8}, "isochoric_specific_heat_at_298_K_J_per_g_K": 0.276, "mean_on_site_force_constant_N_per_m": {"Bi": 102, "Ga": 154, "Al": 167, "Se": 116}, "rms_displacement_along_one_axis_at_298_K_Å": {"Bi": 0.15, "Ga": 0.139, "Al": 0.138, "Se": 0.148}, "rms_displacement_along_one_axis_at_0_K_Å": {"Bi": 0.04, "Ga": 0.048, "Al": 0.055, "Se": 0.048}, "rms_displacement_by_axis_at_298_K_Å": {"Bi": {"a": 0.187, "b": 0.127, "c": 0.123}, "Ga": {"a": 0.158, "b": 0.125, "c": 0.13}, "Al": {"a": 0.154, "b": 0.125, "c": 0.124}, "Se": {"a": 0.157, "b": 0.142, "c": 0.151}}}, "ground_state": {"method": "r²SCAN+rVV10", "program": "dft", "energy_above_hull_meV_per_atom": 65, "magnetic_order": "none"}, "notes_on_the_results": {"notes": ["The zone's boundary is listed only where a wave doubles the cell. The softest mode there has 54% of its kinetic energy on Se, 28% on Bi and 16% on Ga, and moves the atoms mostly along c.", "The remaining notes are on the crystal's structure and ground state.", "The ground state's band edges weren't searched for again with spin–orbit coupling, so its gap with that may be too wide."]}, "run_times": {"this_property": ["r²SCAN+rVV10 single point, 142 runs: from 20 s (20 atoms, 64 k-points) to 3.8 min (40 atoms, 32 k-points) on 16 vCPUs, summing to 3.0 h.", "r²SCAN DFPT permittivity and Born charges with their ground state (20 atoms, 32 k-points, further k-points of its own for the field's response): 76 s on 16 vCPUs (Intel Xeon).", "phonopy, phonon spectrum and thermal properties from given force constants (20 atoms): 4 s on 4 vCPUs (AMD EPYC).", "phonopy, phonon density of states from given force constants (20 atoms): 2 s on 4 vCPUs (AMD EPYC).", "phonopy, phonon dispersion from given force constants (20 atoms): 2 s on 4 vCPUs (AMD EPYC).", "Together these used 49 vCPU-hours."]}}